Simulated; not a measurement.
{"formula": "Ag2PdIrF8", "space_group": "P-1", "property": "electric field gradients and quadrupole couplings", "method": {"name": "r²SCAN", "program": "dft", "known_error": "These runs use the DFT code's usual PAW data, as the ground state did."}, "notes": ["The gradients are for atoms at rest. Vzz is the tensor's principal value of largest size. A coupling is the size of eQVzz/h, for the isotope's tabulated quadrupole moment Q (Stone, IAEA, INDC(NDS)-0833, 2021). A site's number counts its element's sites in the structure's order.", "Spin–orbit coupling is left out, which can move the gradients at and beside Ir. In our tests it moved some heavy elements' by next to nothing, and Bi's in Bi₂Se₃ by over half.", "The gradients are those of the magnetic state, whose order, uneven filling of the orbitals or slight distortion can give a site a gradient or an asymmetry that the structure's symmetry forbids. Where it makes a site's atoms differ, the largest is given. An NQR line leaves out the hyperfine field of that order, which would split it.", "The gradient at Ir depends on how its open d shell is filled, which spin–orbit coupling, left out here, can change. In our tests on four salts of Fe with nearly degenerate d orbitals, the splittings were mostly 1.6 to 3 times too large.", "The remaining notes are on the crystal's structure and ground state.", "The magnetic orders were compared without spin–orbit coupling, which is strong on Ir, and can change which is lowest.", "r²SCAN can choose the wrong magnetic order, or give one to a crystal that really has none."], "caution": "Some of these results are doubtful; see the notes after them.", "structure": {"cell": {"a": 4.808, "b": 5.207, "c": 7.083, "alpha": 86.31, "beta": 89.76, "gamma": 86.41}, "sites": [["Ag", "2i", 0.4461, 0.5127, 0.7468], ["Pd", "1a", 0, 0, 0], ["Ir", "1b", 0, 0, 0.5], ["F", "2i", 0.1346, 0.1339, 0.7393], ["F", "2i", 0.1124, 0.291, 0.3424], ["F", "2i", 0.3071, 0.7342, 1.0094], ["F", "2i", 0.3451, 0.7976, 0.4657]], "relaxed_in": "r²SCAN", "starting_structure": "a calculated one from the Alexandria database"}, "values": {"sites": {"Ag": {"Vzz_1e21_V_per_m2": 3.75, "asymmetry": 0.47}, "Pd": {"Vzz_1e21_V_per_m2": null}, "Ir": {"Vzz_1e21_V_per_m2": -23.5, "asymmetry": 0.31, "Vzz_axis": "towards a neighbouring F", "isotope": "191Ir", "quadrupole_coupling_size_MHz": 463, "highest_NQR_line_MHz": 235}, "F1": {"Vzz_1e21_V_per_m2": 16.0, "asymmetry": 0.9}, "F2": {"Vzz_1e21_V_per_m2": 16.1, "asymmetry": 0.48}, "F3": {"Vzz_1e21_V_per_m2": 15.5, "asymmetry": 0.42}, "F4": {"Vzz_1e21_V_per_m2": 16.4, "asymmetry": 0.43}}}, "ground_state": {"method": "r²SCAN", "program": "dft", "energy_above_hull_meV_per_atom": 25, "magnetic_order": "antiferromagnetic", "kind_of_order_is_decided_in_this_method": false}, "notes_on_the_results": {"notes": ["In 10²¹ V/m², Vzz comes out as −29.6 (asymmetry 0.08) at Pd. That isn't given as a value, since it's what is left of large parts that cancel, on which our codes have disagreed.", "By Löwdin's projections in the DFT code, Ir's d orbitals hold 6.76 electrons, and dxy + dx²−y² − (dxz + dyz)/2 − dz² is −0.54, with z along the axis of Vzz. These counts move charge from anions to cations, so they compare only between sites with like neighbours, and to about 0.03 electron. A positive imbalance makes Vzz more positive, but uneven p orbitals, which aren't counted, often outweigh it.", "The gradient at Ir is less sure than the known error says.", "Where the asymmetry is near 1, Vzz's sign and axis say little.", "The remaining notes are on the crystal's structure and ground state.", "The magnetic order is undecided, since the lowest states are too close to rank with confidence.", "The gap depends on the order: in r²SCAN and on the same k-points, another state, with a net moment of 1.0 μB per formula unit, has a gap that is 0.13 eV narrower.", "Without a U, the gap in r²SCAN of a compound with moments on an open d shell can be several times too narrow.", "We don't give the band gap with spin–orbit coupling, which is in doubt."]}, "run_times": {"this_property": ["r²SCAN single point with electric field gradients (24 atoms, 128 k-points, spin-polarised): 1.9 min on 16 vCPUs (Intel Xeon).", "r²SCAN single point (24 atoms, 128 k-points, spin-polarised): 77 s on 16 vCPUs (AMD EPYC).", "Together these used 51 vCPU-minutes."]}}